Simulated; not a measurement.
{"formula": "Hg2BeTe3", "space_group": "Cmc2_1", "property": "spontaneous polarisation and its reversal", "method": {"name": "r²SCAN+rVV10, with a search for a non-polar structure from which the Berry phase could be followed, at 0 K", "program": "The DFT code, with our own scripts for that search", "known_error": "In our tests on eight crystals a second program repeated the reference's energy within about 4 meV per atom, but those references all had sound paths to their crystals, and lay less than 200 meV per atom above them."}, "notes": ["The reference was relaxed with its symmetry held, and is given with its own axes, origin and order of sites.", "Of six far references that were found, DFT was given only the one that a learned potential, PET-OMat, chose after relaxing each itself. No value here is the potential's.", "The values leave out spin–orbit coupling.", "The remaining notes are on the crystal's structure and ground state.", "Without spin–orbit coupling, a narrow gap in r²SCAN+rVV10 of a compound of Sb, Te, Hg or Tl can be too wide as well as too narrow.", "With spin–orbit coupling a gap in r²SCAN+rVV10 is usually too narrow, so it needn't be nearer the real one than the gap without."], "caution": "Some of these results are doubtful; see the notes after them.", "structure": {"cell": {"a": 13.102, "b": 7.596, "c": 7.195}, "sites": [["Hg", "8b", 0.1584, 0.1696, 0], ["Be", "4a", 0, 0.3459, 0.494], ["Te", "4a", 0, 0.3686, 0.8377], ["Te", "8b", 0.1506, 0.1866, 0.391]], "relaxed_in": "r²SCAN+rVV10", "starting_structure": "a calculated one from the Open Quantum Materials Database"}, "values": {"spontaneous_polarisation_μC_per_cm2": null, "switching_barrier_upper_bound_meV_per_atom": null, "polar_well_depth_upper_bound_meV_per_atom": null, "ideal_switching_field_upper_bound_MV_per_cm": null, "reference_energy_above_the_crystal_meV_per_atom": 202, "reference_structure": {"space_group": "Cmcm", "cell": {"a": 13.519, "b": 7.807, "c": 7.3}, "sites": [["Hg", "8g", 0.1656, 0.1664, 0.25], ["Be", "4c", 0, 0.665, 0.25], ["Te", "4c", 0, 0.366, 0.25], ["Te", "8g", 0.1504, 0.8158, 0.25]]}}, "ground_state": {"method": "r²SCAN+rVV10", "program": "dft", "energy_above_hull_meV_per_atom": 13, "magnetic_order": "none"}, "notes_on_the_results": {"notes": ["No polarisation or barrier is given. The reference is a non-polar structure halfway to the reversed crystal, but it has no gap, or one under 0.15 eV, in r²SCAN+rVV10 (whose gaps are usually too narrow). Each atom is taken straight to a nearby place of its kind in the reversed copy, so routes on which a group turns far, and most on which layers slide, aren't tried.", "With no path to it, a reference this high says little of how firmly the crystal is polar, and no depth is given for the polar well.", "The search went on to far references, which take a large shear, or a shift of over 1.2 Å for some atom or 0.56 Å as a root mean square. Their paths' values are printed only for comparison, since a real crystal may well not switch by so long a route.", "A far one, in space group C2/c, lies 307 meV per atom above the crystal. Its unrelaxed path's barrier is 307 meV per atom, and it carries 15.9 μC/cm²."]}, "run_times": {"this_property": ["r²SCAN+rVV10 relaxation, 6 runs (12 atoms): from 10 s (120 k-points, 2 steps) to 21 s (50 k-points, 13 steps) on 16 vCPUs (AMD EPYC), summing to 93 s.", "The learned potential PET-OMat, screening of polarisation-switching paths (12 atoms, 6 paths): 34 s on 4 vCPUs (AMD EPYC).", "r²SCAN+rVV10 single point with band energies, 3 runs (12 atoms, 72 k-points): from 9 s (bands at 15 k-points) to 13 s (bands at 124 k-points) on 16 vCPUs (AMD EPYC), summing to 32 s.", "r²SCAN+rVV10 single point with Berry-phase polarisation, 9 runs (12 atoms, 5×5×5 k-mesh): 47 to 71 s each on 16 vCPUs (AMD EPYC), summing to 8.6 min.", "r²SCAN+rVV10 single point with Berry-phase polarisation (12 atoms, 5×5×5 k-mesh): 67 s on 4 vCPUs (AMD EPYC).", "Together these used 3.0 vCPU-hours."]}}